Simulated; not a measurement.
{"material": "amorphous Ti₅₆Zr₄₄ oxide", "family": "amorphous high-κ oxides", "design": {"base": "Zr", "second": "Ti", "second_percent": 56, "third": null, "third_percent": 0, "fourth": null, "fourth_percent": 0, "nitrogen": 0}, "nominal_atomic_percent": {"O": 66.67, "Ti": 18.67, "Zr": 14.67}, "method": "One cell of this glass, which learned potentials quenched from the melt and DFT then relaxed. One cell's values scatter about the glass's. Springs kept the hot anions from pairing. So fast a quench leaves more disorder than a real glass has, and the composition may really crystallise or unmix. VASP then calculated the cells in r²SCAN+rVV10 at one k-point, without spin. A cell counts as relaxed if no force is over 0.15 eV/Å. A learned potential proposes how the ions follow a strain or a field, and directions in which it slides are pinned. That can leave one cell's modulus a fifth too high. The moduli are Voigt's averages, an upper bound. Neighbours are counted within 1.32 times the cation's usual distance to its three nearest anions, and their means are over the cations. The mean bond length averages each kind of bond's median. The formation energy is from the elements' crystals and molecules, whose runs had their own cutoff and k-meshes, with no correction. The electrons' responses are plain r²SCAN's. The spectrum is of independent electrons on a finer mesh, with the empty bands raised by HSE06's shift. Tauc's line is fitted where α is 30,000 to 200,000 per cm, and no gap is given where it ends well below the cells' lowest transitions. The index is at 633 nm, from ε∞ in a finite field, with that spectrum's dispersion.", "check_against_measurements": {"summary": "Against measurements on dense films and bulk glasses of oxides and oxynitrides, this method's mean error, and its root-mean-square error in a change, were: density 1% low and 5% (45 cases); Young's modulus 18% low and 21% (29 cases); index 1% high and 3% (34 cases); dielectric constant κ 3% low and 37% (76 cases); Tauc gap 13% low and 23% (31 cases, and 1 with no value). Over amorphous materials of all sorts, they were 1% high and 2% for 50 bond lengths, and 1% high and 13% for 53 coordination numbers. No formation energy or thermal conductivity was compared.", "properties": {"density": {"bar": "met", "least_change_taken_as_resolved": "12%"}, "Young's modulus": {"bar": "missed, with an error in a change of 21% (23% among films), against a bar of 11% and 64% for predicting no change", "least_change_taken_as_resolved": "26%"}, "refractive index": {"bar": "missed, with an error in a change of 4.1% among films, against a bar of 3.5% and 19% for predicting no change", "least_change_taken_as_resolved": "7%"}, "dielectric constant κ": {"bar": "missed, with an error in a change of 37% (45% among films), against a bar of 15% and 90% for predicting no change", "least_change_taken_as_resolved": "57%"}, "Tauc gap": {"bar": "missed, with an error in a change of 23%, against a bar of 9% and 39% for predicting no change", "least_change_taken_as_resolved": "26%"}, "mean bond length": {"bar": "missed, with an error in a change of 2.7% among films, against a bar of 2% and 22% for predicting no change", "least_change_taken_as_resolved": "4%"}, "mean coordination number": {"bar": "missed, with an error in a change of 13% (15% among films), against a bar of 10% and 69% for predicting no change", "least_change_taken_as_resolved": "17%"}}}, "known_limit": "In the comparison with measurements, five of nine films with much La or Zr had a calculated κ of 1.6 to 1.8 times the measured one, though two of LaLuO₃ had a third too little. So a rise in κ that comes from adding either may not be real.", "atoms_in_the_cell": {"O": 68, "Ti": 19, "Zr": 15}, "density_g_per_cm3": 4.747, "youngs_modulus_gpa": 133.709, "mean_coordination": 6.147, "mean_bond_length_angstrom": 2.042, "formation_energy_ev_per_atom": -3.459, "bulk_modulus_gpa": 129.19, "shear_modulus_gpa": 50.361, "failures": [], "structure_from_the_learned_potential": {"cubic_cell_side_angstrom": 10.554, "positions_angstrom": {"O": [[6.375, 0.693, 4.515], [9.024, 6.525, 0.616], [1.101, 9.089, 6.372], [0.863, 10.389, 9.3], [6.631, 2.14, 6.621], [10.192, 1.478, 4.031], [3.465, 8.242, 0.946], [9.68, 9.952, 2.794], [3.501, 8.54, 5.021], [4.354, 4.281, 4.141], [10.395, 7.949, 4.327], [3.766, 1.137, 7.725], [9.85, 5.825, 2.983], [8.596, 10.188, 5.236], [3.162, 5.831, 2.169], [5.255, 4.678, 1.26], [7.927, 9.414, 10.035], [6.106, 0.461, 8.69], [6.452, 8.754, 4.876], [5.915, 4.55, 9.055], [7.959, 1.269, 2.088], [7.943, 8.141, 2.837], [2.632, 3.143, 1.742], [3.728, 3.239, 9.669], [5.259, 8.767, 9.669], [2.015, 10.33, 4.144], [7.202, 3.264, 4.26], [0.311, 6.287, 6.57], [3.839, 1.54, 4.976], [10.318, 8.74, 0.419], [7.366, 8.545, 7.432], [4.82, 2.101, 2.653], [10.429, 3.275, 9.116], [0.744, 5.758, 8.9], [1.361, 0.744, 1.625], [7.747, 6.46, 8.986], [6.628, 4.812, 6.401], [9.555, 4.155, 4.886], [4.958, 7.642, 2.752], [9.336, 1.004, 10.432], [7.604, 2.459, 9.123], [7.981, 3.89, 1.05], [1.766, 3.086, 4.19], [5.542, 6.892, 7.521], [4.224, 3.895, 7.108], [8.796, 4.836, 7.377], [5.107, 9.857, 6.605], [8.897, 0.208, 7.929], [1.295, 3.736, 6.654], [3.466, 0.074, 10.211], [1.746, 7.822, 9.796], [9.393, 2.479, 6.767], [5.629, 2.04, 0.097], [6.347, 9.992, 1.539], [3.023, 6.182, 6.894], [0.977, 6.005, 0.95], [3.772, 10.209, 2.418], [10.086, 8.035, 8.503], [3.162, 8.993, 7.755], [1.067, 1.036, 6.135], [6.909, 5.647, 2.904], [5.38, 6.523, 4.846], [10.32, 3.34, 2.157], [8.303, 6.646, 5.383], [1.552, 5.623, 4.35], [3.641, 5.947, 9.659], [1.47, 8.469, 2.307], [6.407, 7.185, 0.513]], "Ti": [[10.309, 6.191, 4.899], [4.288, 3.145, 0.764], [5.004, 8.062, 5.948], [7.519, 6.205, 7.101], [4.498, 5.449, 8.129], [0.293, 2.517, 5.396], [4.886, 5.596, 2.962], [7.026, 7.119, 4.122], [7.875, 3.508, 6.055], [2.693, 6.629, 0.433], [0.047, 4.506, 7.81], [4.316, 10.161, 8.724], [10.378, 6.918, 10.074], [9.773, 9.717, 9.23], [3.099, 8.761, 3.129], [9.224, 1.986, 8.654], [5.347, 8.51, 1.122], [5.478, 2.245, 4.318], [6.929, 8.167, 9.164]], "Zr": [[1.367, 4.621, 2.553], [7.075, 10.5, 6.584], [2.886, 4.505, 5.644], [0.028, 10.007, 4.865], [5.33, 2.485, 8.482], [10.029, 1.362, 1.872], [7.038, 5.298, 0.105], [7.221, 0.795, 0.111], [2.883, 10.466, 6.179], [9.928, 7.85, 2.251], [8.497, 4.219, 2.925], [1.557, 7.602, 7.667], [2.845, 1.466, 3.083], [1.866, 9.694, 0.403], [7.594, 10.156, 3.297]]}}, "structure_relaxed_by_dft": {"cubic_cell_side_angstrom": 10.559, "positions_angstrom": {"O": [[6.366, 0.677, 4.538], [9.015, 6.531, 0.626], [1.111, 9.107, 6.389], [0.871, 10.391, 9.314], [6.635, 2.159, 6.642], [10.192, 1.469, 4.046], [3.458, 8.231, 0.957], [9.675, 9.95, 2.799], [3.472, 8.568, 5.028], [4.372, 4.266, 4.118], [10.399, 7.947, 4.337], [3.779, 1.136, 7.723], [9.862, 5.81, 2.987], [8.595, 10.168, 5.241], [3.152, 5.821, 2.149], [5.246, 4.691, 1.226], [7.922, 9.434, 10.04], [6.114, 0.459, 8.684], [6.422, 8.733, 4.923], [5.944, 4.563, 9.042], [7.95, 1.262, 2.107], [7.936, 8.131, 2.86], [2.628, 3.144, 1.723], [3.727, 3.296, 9.632], [5.267, 8.778, 9.683], [2.006, 10.334, 4.132], [7.208, 3.233, 4.275], [0.339, 6.317, 6.562], [3.837, 1.535, 4.976], [10.317, 8.74, 0.43], [7.423, 8.537, 7.449], [4.814, 2.08, 2.648], [10.453, 3.281, 9.119], [0.757, 5.774, 8.907], [1.359, 0.749, 1.625], [7.777, 6.476, 8.993], [6.656, 4.846, 6.399], [9.546, 4.16, 4.897], [4.997, 7.611, 2.741], [9.338, 0.993, 10.45], [7.623, 2.453, 9.129], [7.963, 3.877, 1.059], [1.776, 3.082, 4.19], [5.579, 6.903, 7.548], [4.246, 3.903, 7.087], [8.831, 4.863, 7.379], [5.113, 9.83, 6.626], [8.921, 0.217, 7.938], [1.304, 3.763, 6.639], [3.483, 0.063, 10.207], [1.742, 7.834, 9.81], [9.408, 2.489, 6.776], [5.616, 2.055, 0.069], [6.339, 9.991, 1.548], [3.079, 6.222, 6.858], [0.964, 6.045, 0.963], [3.742, 10.202, 2.388], [10.089, 8.04, 8.52], [3.187, 8.973, 7.755], [1.074, 1.042, 6.141], [6.891, 5.619, 2.929], [5.316, 6.521, 4.869], [10.316, 3.327, 2.18], [8.287, 6.663, 5.359], [1.547, 5.62, 4.344], [3.674, 6.001, 9.639], [1.457, 8.466, 2.318], [6.414, 7.196, 0.502]], "Ti": [[10.307, 6.188, 4.904], [4.27, 3.162, 0.722], [4.94, 8.019, 5.981], [7.561, 6.24, 7.117], [4.526, 5.452, 8.123], [0.293, 2.515, 5.408], [4.884, 5.601, 2.937], [6.983, 7.139, 4.131], [7.879, 3.524, 6.062], [2.697, 6.63, 0.419], [0.069, 4.511, 7.817], [4.33, 10.16, 8.711], [10.378, 6.925, 10.085], [9.784, 9.726, 9.242], [3.056, 8.779, 3.158], [9.244, 1.982, 8.671], [5.335, 8.518, 1.106], [5.472, 2.235, 4.308], [6.937, 8.173, 9.18]], "Zr": [[1.345, 4.623, 2.548], [7.072, 10.483, 6.592], [2.916, 4.509, 5.628], [0.025, 10.0, 4.873], [5.344, 2.485, 8.461], [10.026, 1.349, 1.888], [7.051, 5.303, 0.106], [7.214, 0.809, 0.132], [2.881, 10.479, 6.18], [9.922, 7.845, 2.257], [8.484, 4.211, 2.937], [1.574, 7.61, 7.675], [2.841, 1.475, 3.07], [1.886, 9.708, 0.417], [7.591, 10.153, 3.312]]}}, "run_times": ["melt and quench on the learned potential PET-MAD-S 1.6 (with VASP's single points, to correct its pressure), 6 runs (102 atoms): 11,440 to 12,103 s each on 4 vCPUs (AMD EPYC).", "r²SCAN+rVV10 relaxation in VASP, 6 runs (102 atoms): 430 to 1,301 s each on 16 vCPUs (AMD EPYC, Intel Xeon).", "r²SCAN response to a field in VASP, 4 runs (102 atoms): 1,087 to 2,893 s each on 16 vCPUs (AMD EPYC, Intel Xeon).", "r²SCAN+rVV10 force constants in VASP, 4 runs (102 atoms): 555 to 1,235 s each on 16 vCPUs (AMD EPYC, Intel Xeon).", "r²SCAN+rVV10 elastic constants in VASP, 6 runs (102 atoms): 1,015 to 4,184 s each on 16 vCPUs (AMD EPYC, Intel Xeon).", "HSE06 levels in VASP, 4 runs (102 atoms): 229 to 415 s each on 16 vCPUs (AMD EPYC, Intel Xeon).", "r²SCAN optical spectrum in VASP, 4 runs (102 atoms): 701 to 1,091 s each on 16 vCPUs (AMD EPYC, Intel Xeon)."]}